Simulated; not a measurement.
{"formula": "C7H7LaN2O8", "space_group": "P-1", "property": "Seebeck coefficient against doping and temperature", "of": {"carriers": "electrons"}, "method": {"name": "Boltzmann equation at a constant relaxation time, on r²SCAN's bands with spin–orbit coupling and without rVV10", "program": "The DFT code and BoltzTraP2 26.3.1", "known_error": "In our only tests with gaps over 1 eV in r²SCAN, on three oxides and TiCoSb, whose gaps reach 2.2 eV, it fell short of all 14 measured coefficients, typically by a third."}, "notes": ["BoltzTraP2 interpolated the bands from 50 k-points that symmetry leaves distinct, and misses further points near the edges by about 1 meV.", "Each mass is that of one parabolic band with as many electrons and the same conductivity or Seebeck coefficient.", "While one sign of carrier conducts, the coefficient depends on how the relaxation time changes with energy, and not on its length. The second set of values has scattering in proportion to the density of states, which in doped crystals missed measurements by more, nearly always falling short, and sometimes had the wrong sign.", "The highest power factor is sought among the dopings of 10¹⁷ to 10²¹ per cm³ that give the coefficient the carriers' own sign, and leave the Fermi level within 0.5 eV of the gap.", "Doping only moves the Fermi level in the static crystal's bands, which is crude at 10²¹ per cm³. Phonon drag and polarons are left out, and whether the crystal can be so doped or so heated isn't calculated.", "The remaining notes are on the crystal's structure and ground state.", "The gap in r²SCAN+rVV10 is typically 20 to 30% too narrow, by our tests."], "caution": "Some of these results are doubtful; see the notes after them.", "values": {"net_doping_per_cm3": [1e+18, 1e+19, 1e+20, 1e+21], "seebeck_coefficient_microvolt_per_K": {"300 K": [-696, -497, -299, -95], "600 K": [-726, -527, -328, -118], "900 K": [-739, -540, -341, -132]}, "seebeck_coefficient_with_scattering_by_density_of_states_microvolt_per_K": {"300 K": [-686, -488, -292, -103], "600 K": [-725, -527, -328, -119], "900 K": [-738, -539, -340, -130]}, "seebeck_coefficient_by_axis_microvolt_per_K": {"best conducting": {"300 K": [-706, -508, -309, -105], "600 K": [-731, -532, -333, -122], "900 K": [-741, -542, -343, -132]}, "second": {"300 K": [-657, -458, -258, -41], "600 K": [-698, -499, -300, -96], "900 K": [-728, -529, -330, -130]}, "third": {"300 K": [-671, -473, -272, -53], "600 K": [-705, -507, -307, -101], "900 K": [-731, -533, -334, -132]}}, "conductivity_over_relaxation_time_1e18_per_ohm_m_s": {"300 K": [0.0042, 0.042, 0.41, 3.4], "600 K": [0.0029, 0.029, 0.28, 2.4], "900 K": [0.0021, 0.02, 0.2, 1.7]}, "conductivity_over_relaxation_time_by_axis_1e18_per_ohm_m_s": {"best conducting": {"300 K": [0.0097, 0.097, 0.96, 8.6], "600 K": [0.0072, 0.071, 0.71, 6.0], "900 K": [0.0052, 0.052, 0.51, 4.3]}, "second": {"300 K": [0.0022, 0.022, 0.21, 1.3], "600 K": [0.0012, 0.011, 0.11, 0.78], "900 K": [0.00075, 0.0075, 0.073, 0.56]}, "third": {"300 K": [0.0006, 0.006, 0.058, 0.39], "600 K": [0.00034, 0.0034, 0.033, 0.24], "900 K": [0.00022, 0.0022, 0.022, 0.17]}}, "fermi_level_above_the_conduction_band_bottom_eV": {"300 K": [-0.16, -0.1, -0.04, 0.04], "600 K": [-0.36, -0.24, -0.12, 0.02], "900 K": [-0.58, -0.4, -0.22, -0.02]}, "conductivity_mass_in_electron_masses": {"300 K": [6.7, 6.7, 6.9, 8.2], "600 K": [9.8, 9.8, 10, 12], "900 K": [14, 14, 14, 17]}, "seebeck_mass_in_electron_masses": {"300 K": [4.8, 4.8, 4.7, 3.4], "600 K": [3.0, 3.0, 2.9, 2.2], "900 K": [2.2, 2.2, 2.2, 1.7]}, "highest_power_factor_over_relaxation_time_1e10_W_per_m_K2_s": {"300 K": 4.9, "600 K": 4.5, "900 K": 3.6}, "doping_at_that_power_factor_per_cm3": {"300 K": 4e+20, "600 K": 4e+20, "900 K": 5e+20}, "seebeck_coefficient_at_that_power_factor_microvolt_per_K": {"300 K": -188, "600 K": -198, "900 K": -201}, "gap_of_these_bands_eV": 3.15}, "structure": {"cell": {"a": 7.861, "b": 8.631, "c": 8.721, "alpha": 115.24, "beta": 99.72, "gamma": 97.32}, "sites": [["La", "2i", 0.1624, 0.4206, 0.1781], ["C", "2i", 0.0716, 0.9938, 0.07], ["C", "2i", 0.1127, 0.3463, 0.7526], ["C", "2i", 0.2298, 0.2216, 0.7465], ["C", "2i", 0.2436, 0.09, 0.5899], ["C", "2i", 0.4194, 0.1288, 0.8985], ["C", "2i", 0.4324, -0.0043, 0.7414], ["C", "2i", 0.4412, 0.5263, 0.5659], ["O", "2i", 0.0119, 0.3264, 0.6159], ["O", "2i", 0.0547, 0.8492, 0.0749], ["O", "2i", 0.078, 0.7057, 0.7104], ["O", "2i", 0.1172, 0.4672, 0.9031], ["O", "2i", 0.1921, 0.1275, 0.1672], ["O", "2i", 0.2851, 0.529, 0.5049], ["O", "2i", 0.2968, 0.7315, 0.2505], ["O", "2i", 0.4913, 0.4375, 0.2794], ["N", "2i", 0.3155, 0.2388, 0.9009], ["N", "2i", 0.3431, 0.9755, 0.588], ["H", "2i", 0.0229, 0.7182, 0.6084], ["H", "2i", 0.1614, 0.6338, 0.6626], ["H", "2i", 0.1728, 0.076, 0.4648], ["H", "2i", 0.2243, 0.7801, 0.187], ["H", "2i", 0.3213, 0.817, 0.3769], ["H", "2i", 0.4938, 0.1483, 0.0242], ["H", "2i", 0.4816, 0.0936, 0.2596]], "relaxed_in": "r²SCAN+rVV10", "starting_structure": "a measured one from the Crystallography Open Database"}, "ground_state": {"method": "r²SCAN+rVV10", "program": "dft", "energy_above_hull_meV_per_atom": 149, "magnetic_order": "none"}, "notes_on_the_results": {"notes": ["The electrons are so heavy that they may hop rather than move in bands, which the calculation assumes.", "The bands have a gap of 3.15 eV, against a gap of 3.15 eV without spin–orbit coupling. r²SCAN puts empty f bands too low and filled ones too high, so these results would be unreliable if the narrow f bands of La lay near a band edge, which this calculation doesn't tell.", "Within 0.3 eV of their bottom, the conduction bands have minima at the zone-boundary point k = (0, 0.5, −0.5) (one valley) and at the zone-boundary point k = (0.5, −0.5, 0) (one valley, 0.18 eV higher). Here k is in the reciprocal axes of the conventional cell. Valleys with a barrier of under 15 meV between them count as one.", "The values without an axis are for grains of all orientations side by side. In so low a symmetry the axes are the conductivity's principal ones, which are found anew at each doping and temperature. It can conduct under 5% as well along the third as it does at best, so the coefficient there is of little use."]}, "run_times": {"this_property": ["r²SCAN single point, 2 runs (50 atoms): 10 s (3×3×3 k-mesh) and 31 s (96 k-points) on 16 vCPUs (AMD EPYC).", "r²SCAN single point with band energies, 2 runs (50 atoms, 3×3×3 k-mesh): 21 s (bands at 52 k-points) and 30 s (bands at 93 k-points) on 16 vCPUs (AMD EPYC).", "r²SCAN+SOC single point with band energies, 2 runs (50 atoms, 3×3×3 k-mesh): 73 s (bands at 50 k-points) and 88 s (bands at 40 k-points) on 16 vCPUs (Intel Xeon).", "BoltzTraP2, band interpolation and Boltzmann transport (50 atoms, 20 bands, 50 irreducible k-points): 7 s on 4 vCPUs (Intel Xeon).", "BoltzTraP2, band interpolation and search for valleys (50 atoms, 20 bands, 50 irreducible k-points): 3 s on 4 vCPUs (Intel Xeon).", "Together these used 68 vCPU-minutes."]}}